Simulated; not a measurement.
{"formula": "Li2Nd2Si3", "space_group": "Cmcm", "property": "optical response and colour of a metal", "method": {"name": "r²SCAN", "program": "our DFT code", "known_error": "In our tests on 21 metals, its reflectance near 633 nm missed the measured one by 4 percentage points in the median, but by 19 to 28 in copper, TiN and AuAl₂, and in an earlier test by 38 in VN."}, "notes": ["The spectrum is that of independent particles, without local fields or spin–orbit coupling. The free electrons' damping isn't calculated, but taken as 0.1 eV. The transitions between bands are smeared by 0.1 eV, and their lifetimes, which would smooth peaks and dips, are left out.", "A reflectance is a flat surface's at normal incidence, and the colour is that of its mirror reflection in daylight. They and ε are means over polarisations. The film is free-standing and has that mean ε, and the sunlight is AM1.5G. The sphere is far smaller than the wavelength, and a value for a range is a mean over photon energy. The dip is the lowest clear local minimum from 390 to 750 nm, and its place is only rough.", "The 4f electrons of Nd are held in the core, so every transition from or to them is missing.", "The lowest plasmon is taken as the first energy at which ε₁ rises through zero with an ε₂ under 2, or under 5 if that zero is sharp. The strongest peak of energy loss can lie far higher. Over 8 eV ε₁ often grazes zero, so the plasmon can be many eV wide, and another zero could have counted. Its energy hasn't been tested against measurement.", "The remaining notes are on the crystal's structure and ground state.", "Nd is calculated as trivalent, with its 4f electrons held in the core, so their moment and levels are left out. Its PAW file is pslibrary's, regenerated with an added f projector that was set by agreement with VASP."], "values": {"unscreened_plasma_energy_of_free_electrons_eV": 1.91, "least_unscreened_plasma_energy_over_polarisations_eV": 1.48, "polarisation_of_plasmon_and_onset": "along a", "lowest_plasmon_eV": 14.43, "interband_onset_eV": null, "reflectance_percent": {"450 nm": 44, "550 nm": 50, "633 nm": 51, "650 nm": 50}, "permittivity_at_633_nm": {"ε1": 8.4, "ε2": 23}, "dip_in_reflectance": {"wavelength_nm": 470, "reflectance_percent": 44}, "interband_ε2": {"0.5 eV": 35, "0.75 eV": 28, "1 eV": 19, "1.25 eV": 16, "1.5 eV": 16, "2 eV": 23, "3 eV": 14, "5 eV": 9.1}, "colour_CIELAB": {"L*": 76, "a*": 1, "b*": 5, "C*": 5}, "sunlight_absorbed_by_an_opaque_piece_percent": 52, "daylight_through_a_10_nm_film_percent": 24, "width_of_hyperbolic_range_eV": 0.0, "absorption_of_a_small_sphere_in_water_um2_per_um3": {"400 to 700 nm": 14, "700 to 1350 nm": 5.3}, "mean_interband_ε2_from_800_to_2500_nm": 22}, "structure": {"cell": {"a": 4.412, "b": 18.525, "c": 6.825}, "sites": [["Li", "8f", 0, 0.1887, 0.0605], ["Nd", "4c", 0, 0.3416, 0.25], ["Nd", "4c", 0, 0.5525, 0.25], ["Si", "4c", 0, 0.7197, 0.25], ["Si", "8f", 0, 0.0574, 0.5759]], "relaxed_in": "r²SCAN", "starting_structure": "a calculated one from the Materials Project"}, "ground_state": {"method": "r²SCAN", "program": "our DFT code", "energy_above_hull_meV_per_atom": 0, "magnetic_order_without_4f_moments": "none"}, "notes_on_the_results": {"notes": ["The free electrons' plasma energy is 1.91 eV (2.1 along a, 1.5 along b and 2.0 along c). The plasmon is given for light polarised along a, where the crystal conducts best. That polarisation's ε₁ first rises through zero at 0.46 eV, but with an ε₂ of 45 that is too damped to count as a plasmon. The lowest zero that is sharp, or has little loss, is the plasmon at 14.43 eV.", "Up to 8 eV, the mean ε₂ of the transitions between bands has a local peak of 23 at 2.0 eV. For light polarised along a, the ε₂ of the transitions between bands is already over 1 at 0.3 eV, the lowest energy that is looked at, so no onset is given. A clear window, in which it stays under 1 just above the plasmon, is looked for only where the plasmon lies under 5 eV.", "At 633 nm, by axis, ε is 5.3 + 14i along a, 5.3 + 30i along b and 15 + 25i along c. Depending on the polarisation, it reflects 43% along a, 58% along b and 53% along c, a contrast of 14 points by the unrounded values.", "The absorption of a small sphere of it in water has no strong, clear peak between 0.5 and 5 eV, but rises to 59 μm² per μm³ by 5 eV. The sphere's plasmon needs ε₁ near −3.5 and a small ε₂.", "From 3.18 eV to 4.43 eV, ε₁ is negative for one polarisation and positive for another, and that is the widest of several such stretches. But to count as hyperbolic it has to be larger in size than ε₂ in both, and no such range is 0.05 eV wide. Within that stretch it comes nearest at 3.65 eV, where ε is 2.9 + 13i along a, 1.4 + 15i along b and −2.7 + 13i along c."]}, "run_times": {"this_property": ["Our DFT code, r²SCAN single point with independent-particle optics (14 atoms, 240 k-points, 101 empty bands): 20 min on 4 vCPUs (AMD EPYC)."]}}